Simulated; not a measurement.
{"formula": "NbPtB", "space_group": "Cmcm", "property": "orbital make-up of the electronic states", "method": {"name": "r²SCAN, with Löwdin's projections of the states", "program": "our DFT code", "known_error": "In our tests on 61 crystals, our DFT code and VASP agreed within 0.05 eV on a centre and 1 point on a share nine times in ten, but another choice of orbitals often changes a share by 10 to 60% of itself, and typically moves a centre by 0.1 eV, or by 0.3 for an early metal's d and 0.7 for a metal's p."}, "notes": ["Our DFT code projects the states on free atoms' orbitals, made orthogonal by Löwdin's method, and our own script averages over energy, so counts and shares are approximate.", "A shell's centre is the mean energy of the middle 80% of its filled states, over all its element's atoms, and its marks are the means around their 10% and 90% points. Its count includes its share of the bonds, so a formally empty shell has one too.", "Energies are from the Fermi level, and states are counted down to −12 eV, or −17 for Nb 4d and B 2p. A shell may have gaps between its marks, so its centre is a mean and needn't be a level. Weight in a distant band can pull a mark far out, and the centre too.", "Densities of states are of both spins, and are converged to about 5%, except beside narrow peaks and in dips. Those at the Fermi level are averaged over about 0.1 eV, so beside a steep edge they take in its tail.", "The rest of the states lies in shells that aren't named, such as most elements' outer s, or in no orbital, as between the atoms. Most metals' empty p shells aren't projected on, so their neighbours' counts and shares take in part of that weight.", "These states are calculated without spin–orbit coupling, which would split Pt 5d."], "values": {"filled_shells": {"Nb 4d": {"electrons_per_atom": 4.1, "centre_eV": -3.48, "lower_mark_eV": -7.4, "upper_mark_eV": -0.7}, "Pt 5d": {"electrons_per_atom": 8.9, "centre_eV": -3.75, "lower_mark_eV": -6.0, "upper_mark_eV": -1.3}, "B 2p": {"electrons_per_atom": 2.5, "centre_eV": -4.93, "lower_mark_eV": -8.9, "upper_mark_eV": -1.8}}, "states_at_the_fermi_level_per_eV_per_atom": 0.37, "mean_states_per_eV_per_atom_in_ranges_from_the_fermi_level": {"−1.5 to 0 eV": 0.56, "−0.3 to 0 eV": 0.36, "0 to 0.3 eV": 0.4, "0 to 1.5 eV": 0.4}, "shares_at_the_fermi_level_percent": {"Nb 4d": 57, "Pt 5d": 27, "B 2p": 7, "the rest": 9}, "states_at_the_fermi_level_per_eV_per_atom_of_its_element": {"Nb 4d": 0.64, "Pt 5d": 0.3, "B 2p": 0.077}}, "structure": {"cell": {"a": 3.45, "b": 14.003, "c": 3.147}, "sites": [["Nb", "4c", 0, 0.091, 0.25], ["Pt", "4c", 0, 0.3044, 0.25], ["B", "4c", 0, 0.4688, 0.25]], "relaxed_in": "r²SCAN", "starting_structure": "a calculated one from the Alexandria database"}, "ground_state": {"method": "r²SCAN", "program": "our DFT code", "energy_above_hull_meV_per_atom": 8, "magnetic_order": "none"}, "notes_on_the_results": {"notes": ["Within 1.5 eV of the Fermi level the density of states, per eV and atom and averaged over about 0.1 eV, is highest (0.94) at −1.05 eV. Within 1.5 eV of the Fermi level it is lowest (0.32) at +0.45 eV."]}, "run_times": {"this_property": ["Our DFT code, r²SCAN single point with density of states (6 atoms, 11×11×11 k-mesh, 8,400-point k-mesh for the density of states): 21 s on 16 vCPUs (AMD EPYC)."]}}